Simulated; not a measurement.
{"formula": "Sr2AgZn3", "space_group": "Imm2", "property": "relaxed structure and formation energy", "method": {"name": "r²SCAN", "program": "dft", "known_error": "On alloys and other crystals with few anions or none in our tests, it missed measured formation enthalpies by 0.05 eV per atom and volumes by 1.5% on average. Its competing phases and elements may have used any of our builds. Put on one zero, their energies agreed within 0.13 meV per atom in nine of ten, but about one magnetic run in fifty ended in another state."}, "notes": ["A learned potential took the relaxation's first steps, and DFT finished it. No distortion of lower symmetry was looked for, except any that an order of spins or orbitals brings, so the crystal may be unstable against one.", "The hull is built from a list of measured and predicted phases of these elements, in the same method. Most of those were relaxed by a learned potential and then loosely by DFT, which in a few left the potential's cell as it was.", "In our tests the cohesive energies of 22 transition metals missed by 0.4 eV per atom on average, and a compound carries its elements' errors in proportion.", "The states at the Fermi level are averaged over about 0.1 eV.", "A label such as Zn1 counts that element's sites, in the structure's order.", "The formation energy is relative to fcc Sr (ferromagnetic in r²SCAN, unlike the real metal; the moments lower that metal by about 8 meV per Sr atom), fcc Ag and hcp Zn."], "structure": {"cell": {"a": 4.565, "b": 8.517, "c": 7.859}, "sites": [["Sr", "4d", 0, 0.2528, 0], ["Ag", "2a", 0, 0, 0.3338], ["Zn", "2a", 0, 0, 0.6759], ["Zn", "2b", 0, 0.5, 0.3299], ["Zn", "2b", 0, 0.5, 0.6579]], "relaxed_in": "r²SCAN", "before_relaxation": {"source": "a calculated one, made by putting other elements into a structure from the Materials Project or the Crystallography Open Database and relaxing it with the learned potential PET-OMat", "space_group": "Imm2", "cell": {"a": 4.609, "b": 8.461, "c": 8.023}, "sites": [["Sr", "4d", 0, 0.251, 0], ["Ag", "2a", 0, 0, 0.3354], ["Zn", "2a", 0, 0, 0.6742], ["Zn", "2b", 0, 0.5, 0.3315], ["Zn", "2b", 0, 0.5, 0.6602]]}}, "values": {"formation_energy_eV_per_atom": -0.253, "energy_above_hull_meV_per_atom": 12, "cohesive_energy_eV_per_atom": 2.07, "band_gap_eV": 0.0, "states_at_fermi_level_per_eV_per_atom": 0.71, "unenhanced_sommerfeld_coefficient_mJ_per_K2_per_mol_of_atoms": 1.67, "density_g_per_cm3": 5.21, "volume_Å3_per_atom": 25.46, "magnetic_order": "none", "dimensions_of_bonding": 3, "is_polar": true, "nearest_neighbours_Å": {"Zn–Zn": 2.58, "Ag–Zn": 2.67, "Sr–Zn": 3.34}, "neighbours": {"Sr": "9 Zn at 3.34 to 3.41 Å and 3 Ag (2 at 3.37 and 1 at 3.39 Å)", "Ag": "3 Zn (2 at 2.67 and 1 at 2.69 Å) and 6 Sr (4 at 3.37 and 2 at 3.39 Å)", "Zn1": "2 Zn at 2.58 Å, 1 Ag at 2.69 Å and 6 Sr (2 at 3.34 and 4 at 3.40 Å)", "Zn2": "3 Zn at 2.58 Å and 6 Sr (2 at 3.34 and 4 at 3.41 Å)", "Zn3": "1 Zn at 2.58 Å, 2 Ag at 2.67 Å and 6 Sr (4 at 3.37 and 2 at 3.41 Å)"}, "lowest_mixture_of_other_formulas": [{"formula": "SrAg", "space_group": "Pnma", "share_of_atoms": 0.333, "formation_energy_eV_per_atom": -0.289, "structure_is_from": "the Materials Project"}, {"formula": "SrZn5", "space_group": "Pnma", "share_of_atoms": 0.333, "formation_energy_eV_per_atom": -0.26, "structure_is_from": "the Materials Project"}, {"formula": "SrZn2", "space_group": "Imma", "share_of_atoms": 0.333, "formation_energy_eV_per_atom": -0.246, "structure_is_from": "the Materials Project"}], "energy_above_that_mixture_meV_per_atom": 12}, "notes_on_the_results": {"notes": ["Another structure of this formula, one from OQMD in space group Cm, is level with the crystal, and its volume is about 6% smaller.", "No lower state came from starting with parallel spins. The first, coarse run had moments, which died in the relaxation."]}, "run_times": {"relaxation_and_ground_state": ["r²SCAN single point, 5 runs (6 atoms): from 10 s (256 k-points, light settings) to 26 s (75 k-points, spin-polarised) on 4 vCPUs (AMD EPYC), summing to 95 s.", "r²SCAN relaxation, 2 runs (6 atoms, 5 steps): 15 s (576 k-points) and 19 s (256 k-points, spin-polarised) on 16 vCPUs.", "r²SCAN single point with band energies (6 atoms, 320 k-points, bands at 231 k-points): 13 s on 16 vCPUs (AMD EPYC).", "Together these used 19 vCPU-minutes."]}}